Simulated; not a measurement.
{"fragment": "MoOBr", "formula": "MoOBr", "covered_by": "O*, 12 in the cell, or 8.9 a nm²", "face": "Mo₃Si(110)", "about": "Part of a network of reactions for the thermal atomic layer deposition of Mo3Si on itself. The slab was cut from the crystal at rev-vdW-DF2's lattice (a = 4.891 Å), and is 6.7 Å thick, with its lowest 44% of atoms held and Si outermost. In rev-vdW-DF2 it had the lowest surface energy of 15 endings of 5 low-index faces that aren't polar, each in its smallest cell, at chemical potentials midway between those of the film's equilibria with its two neighbouring solids. In rev-vdW-DF2's tests of this slab with Cl, CO and an adatom, a finer k-mesh than the energies' moved an energy of adsorption by up to 0.008 eV (0.5%), a wider cell (where the site was the same) by 0.005 eV (0.3%), and more held layers by 0.05 eV (3.1%), where the percentages are of those energies' mean size.", "method": "Plane-wave PAW DFT in our DFT code. rev-vdW-DF2 made the structures and vibrations, from starts that learned potentials proposed, and r²SCAN+rVV10, optB88-vdW and RPBE are single points on those structures. optB88-vdW is close kin to rev-vdW-DF2, so their agreement shows little. RPBE has no dispersion, so it binds large fragments too weakly, to the slab and to each other. A star marks what is adsorbed. Energies are electronic, with no zero-point energy unless they say so. PET-MAD ran with D3 dispersion. The slab is Mo48Si24, with its lowest 32 atoms held, in a cell of 1.35 nm² by 22.5 Å, with a dipole correction. Its k-mesh is 2×2 shifted for structures and 3×3 shifted for energies, which are extrapolated from a Gaussian smearing of 0.2 eV. Each energy had a search for lower electronic states. rev-vdW-DF2's also tested for a magnet, and the other methods have spin only where it found one. In a bond or a structure the slab's atoms are marked (s) and the layer's (l), and z is from the slab's highest atom under the layer alone. Atoms count as bonded within 1.22 times the sum of their covalent radii plus 0.1 Å, and hollows of different stacking aren't told apart. Wavenumbers are with the slab held still, so by the reduced mass the stretch of a bond to one of its atoms is too low, by up to about half where that atom is much the lighter. The layer is held still too, so the stretch of a heavy atom's bond to one of its light atoms can be several times too low. The layer's copies are spectators, and whatever the equation names is added to them. Every structure has that same count, which stay whole on the slab but are arranged anew, and its energy is taken against the layer alone, as its own search arranged it, which needn't be the lowest way. What is added can squeeze the spectators into the rest of a small cell, which can cost more than on a wide face at this coverage. Only a metal atom that is added, bare or in a complex, may bond to spectators, and not if one of its ligands is their like. Any other bond to one counts as another species, and so as another step. Whether such a layer would form, or last at a process's temperature, isn't tested here.", "the_layer_alone_in_rev-vdW-DF2": {"copies_by_their_bonds": {"O to 2 Mo and 1 Si": 12}}, "known_errors": ["Against 9 binding energies of H, O and small molecules on Ru, Rh and Ir, derived from measurements, the mean absolute error was 0.33 eV (29% of the mean size) in rev-vdW-DF2, 0.49 (43%) in r²SCAN+rVV10, 0.33 (29%) in optB88-vdW and 0.29 (25%) in RPBE. In rev-vdW-DF2, all of them were too strong. RPBE's error is mostly that of NH₃ and two alkanes, which it binds too weakly or not at all. In rev-vdW-DF2, 7 differences between them of over 0.2 eV (0.61 on average) were 25% off, and 100% had the right sign. So rev-vdW-DF2 missed our pass mark (0.2 eV and 25%, with differences under 50% off and 85% right in sign). Trends between faces are barely tested. No measured case had a halogen, a precursor or a large ligand, or was on Mo or a compound.", "In all 26 whole reactions that were checked against tabulated enthalpies (of metal halides, carbonyls and RuO₄), all four methods put the way from the gaseous precursor to the film too far uphill, by a mean 1.6 to 1.9 eV a molecule (47% to 57% of the mean size). Their spread doesn't show this error, and how it's shared among the steps is unknown.", "That check is of clean faces. Among spectators only two values were checked, water's binding among O on Ru and CO's barrier to burning among O on Rh (with 0.44 of a layer, against the measured 0.5), and the mean absolute error was 0.18 eV (20% of the mean size) in rev-vdW-DF2, 0.33 (37%) in r²SCAN+rVV10, 0.18 (21%) in optB88-vdW and 0.27 (30%) in RPBE. These are too few for a pass.", "A lower arrangement may exist. A fragment that is no step's reactant has seldom had such a start.", "Of 161 random states and tops on covered faces, a search twice as long from another seed found one lower by over 0.1 eV for 29 (18%), by 1.12 eV at most, and only a higher one for 25. It found one for 1 of the 2 that had none.", "In 14 random cases with no spin in the narrower cells, VASP's r²SCAN+rVV10 gave the saddles' heights over their two ends within 0.008 eV of this program's on average (1.0% of their mean size), and 0.04 eV at worst."], "search": "The learned potential PET-MAD relaxed 64 starts, and then 32 changes to the lowest. Some were set aside, as it bonded to a spectator (17 starts). Another learned potential relaxed the lowest again. DFT relaxed 5 of the proposed structures.", "reaction": "MoOBr(g) → MoOBr*", "its_energy_eV": {"covered": {"rev-vdW-DF2": -4.96, "r²SCAN+rVV10": -4.94, "optB88-vdW": -4.9, "RPBE": -3.48, "range": "1.48 eV, 32% of their mean size (0.06 eV without RPBE)", "signs": "agree"}, "clean": {"rev-vdW-DF2": -5.27, "r²SCAN+rVV10": -5.16, "optB88-vdW": -5.16, "RPBE": -3.97}}, "rise_from_the_clean_face_eV": {"rev-vdW-DF2": 0.32, "r²SCAN+rVV10": 0.23, "optB88-vdW": 0.26, "RPBE": 0.5, "range": "0.27 eV, 82% of their mean size (0.09 eV without RPBE)", "signs": "agree"}, "in_rev-vdW-DF2": {"bonded": "Mo to 3 Mo and 3 Si; O to 1 Si", "bonded_on_the_clean_face": "Mo to 3 Mo and 2 Si; O to 1 Mo and 1 Si", "bonds_to_the_slab_Å": {"Mo1–Si(s)": [2.39, 2.57, 2.7], "Mo1–Mo(s)": [2.74, 2.89, 3.18], "O3–Si(s)": [1.66]}, "own_bonds_Å": {"Mo1–Br2": 2.42, "Mo1–O3": 1.92}, "bader_charge_e": -0.73, "bader_charges_e": {"Mo1": 0.89, "Br2": -0.34, "O3": -1.27}, "work_function_eV": {"the_layer_alone": 5.59, "with_it": 5.71}, "to_the_nearest_spectators_Å": ["O3–O(l) 2.80", "Mo1–O(l) 3.21", "Br2–O(l) 3.22"], "structure_Å": "Mo1 0.00 0.00 1.08; Br2 1.50 -0.54 2.90; O3 -1.57 0.80 1.84; Mo(s) -1.06 1.26 -1.64; Mo(s) 0.94 -0.12 -1.65; Mo(s) -1.51 -1.59 -0.57; Si(s) 0.94 1.94 0.04; Si(s) 0.96 -2.14 0.03; Si(s) -2.53 0.72 0.48; O(l) -3.76 1.83 0.44; O(l) -3.06 -0.87 0.68; O(l) 3.59 -0.57 0.46"}, "notes_on_the_results": {"doubts": ["MoOBr*, with the layer, moves an atom of the slab by about 0.82 Å, so it doesn't simply lie on the face as that was cut."]}, "run_times": ["a search for a fragment's layers with the learned potential PET-MAD (104 atoms): 3,660 s on 16 vCPUs (AMD EPYC).", "anneals by molecular dynamics, and relaxations with a learned potential, and not DFT (84 atoms): 90 s on one shared H100.", "relaxations with a learned potential, and not DFT, 2 runs (84 to 87 atoms): 1 s each on one shared H100.", "rev-vdW-DF2 relaxation of a slab in our DFT code, 10 runs (84 to 87 atoms): 78 to 326 s each on 16 vCPUs (AMD EPYC, Intel Xeon).", "rev-vdW-DF2 single point on a slab in our DFT code, with a search for lower electronic states, 3 runs (84 to 87 atoms): 54 to 610 s each on 16 vCPUs (AMD EPYC, Intel Xeon).", "a search for a fragment's poses with the learned potential PET-MAD (75 atoms): 436 s on 16 vCPUs (AMD EPYC).", "a search for a fragment's poses among spectators with the learned potential PET-MAD (87 atoms): 259 s on 16 vCPUs (AMD EPYC).", "r²SCAN+rVV10 single point on a slab in our DFT code, with a search for lower electronic states, 2 runs (84 to 87 atoms): 275 to 341 s each on 16 vCPUs (AMD EPYC, Intel Xeon).", "optB88-vdW single point on a slab in our DFT code, with a search for lower electronic states, 2 runs (84 to 87 atoms): 55 to 189 s each on 16 vCPUs (AMD EPYC, Intel Xeon).", "RPBE single point on a slab in our DFT code, with a search for lower electronic states, 2 runs (84 to 87 atoms): 38 to 60 s each on 16 vCPUs (AMD EPYC, Intel Xeon).", "rev-vdW-DF2 force constants of an adsorbate by finite differences in our DFT code (87 atoms): 372 s on 16 vCPUs (Intel Xeon)."]}